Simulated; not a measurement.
{"material": "amorphous Ga₀.₆Al₀.₄O₁.₅ on monolayer MoS₂", "family": "amorphous insulators on monolayer channels", "design": {"channel": "MoS2", "host": "Ga", "guest": "Al", "share": 0.4, "nitrogen": 0}, "what": "one cell of amorphous Ga₀.₆Al₀.₄O₁.₅", "formula": "Al20Ga30O75", "method": "Quenched from the melt with the learned potential PET-MAD, which also gave the vibrations, and relaxed with its cell in r²SCAN (our DFT code). The gap with vibrations is from one snapshot, so its difference from the gap at rest is noisy. A gap is at Γ. It passes over one filled level for every 20 anions, and up to as many empty ones that are spread over fewer than ten atoms. The optical permittivity is from r²SCAN in VASP.", "check_against_measurements": {"summary": "This method failed its check, against 20 barriers for holes by photoemission on MoS₂ and WS₂ of one or more layers. A change of insulator was 1.31 eV off (root mean square), where 0.5 was allowed and predicting no change gives 1.28. The values were 1.0 eV off, and the worst, one each of TiO₂ and ZnO, 2.5 eV. Three changes of channel on silica were 0.95 eV off, against 0.57. Six conduction edges by internal photoemission were from 0.4 eV too low to 1.4 eV too high. These figures are from before hydrogen was tethered to the anions in the melt. The channel's gap, which the barrier for electrons subtracts, is unchecked, as are the density, the permittivity and the bonds.", "properties": {}}, "caveats": ["By our own rule, a cell is partly crystallised if its cations' strongest Bragg peak is over half a perfect crystal's. Glassy ones have 0.15 to 0.4 of it, and some lie between.", "The hybrid's gaps of these glasses can miss those of real films by about 2 eV either way. Silica's is 9.9 eV against a measured 8.9 (Afanas'ev and Stesmans, 2000)."], "quench_ps": 14.1, "partly_crystallised": false, "density_g_cm3": 4.429, "optical_permittivity_zz": 3.179, "gap_ev": {"r2scan": 3.079, "hse06": 4.206, "dielectric_dependent_pbe0": 5.599, "dielectric_dependent_pbe0_with_vibrations": 5.281}, "cations": {"Al": {"anions_around": 4.6, "median_bond_angstrom": 1.83}, "Ga": {"anions_around": 4.6, "median_bond_angstrom": 1.888}}, "largest_force_left_ev_angstrom": 0.03, "structure_from_learned_potential": {"lattice_angstrom": [[11.338, 0.0, 0.0], [0.0, 11.338, 0.0], [0.0, 0.0, 11.338]], "sites_fractional": [["Al", 0.5254, 0.0227, 0.5603], ["O", 0.9913, 0.7122, 0.0841], ["O", 0.8706, 0.2029, 0.9892], ["O", 0.7757, 0.8294, 0.0666], ["Ga", 0.5852, 0.1295, 0.7872], ["Al", 0.1355, 0.8103, 0.8193], ["O", 0.7382, 0.1423, 0.8402], ["Ga", 0.8904, 0.8092, 0.9401], ["Ga", 0.4568, 0.3577, 0.7676], ["Ga", 0.9994, 0.5679, 0.9784], ["Ga", 0.4135, 0.1613, 0.2136], ["O", 0.0424, 0.1356, 0.3504], ["O", 0.8527, 0.2474, 0.6447], ["O", 0.1747, 0.3959, 0.2546], ["O", 0.999, 0.2275, 0.8077], ["Al", 0.7564, 0.5821, 0.817], ["Ga", 0.1428, 0.7839, 0.0997], ["O", 0.2354, 0.2989, 0.9843], ["Al", 0.8722, 0.7926, 0.4605], ["Ga", 0.9071, 0.3499, 0.9039], ["O", 0.3752, 0.0169, 0.626], ["Ga", 0.658, 0.5936, 0.3034], ["O", 0.9875, 0.691, 0.5064], ["O", 0.8806, 0.4594, 0.0252], ["O", 0.7632, 0.7938, 0.5748], ["O", 0.5685, 0.2034, 0.2399], ["O", 0.8724, 0.8231, 0.3035], ["Ga", 0.2249, 0.0466, 0.0102], ["O", 0.2197, 0.6717, 0.1975], ["O", 0.5443, 0.7035, 0.279], ["Ga", 0.5145, 0.8706, 0.3108], ["O", 0.3584, 0.8011, 0.2966], ["O", 0.0169, 0.4492, 0.5853], ["Ga", 0.0239, 0.2873, 0.6449], ["O", 0.8457, 0.59, 0.6806], ["O", 0.979, 0.2839, 0.1737], ["O", 0.554, 0.1984, 0.9506], ["O", 0.4682, 0.657, 0.5462], ["O", 0.7068, 0.4393, 0.5504], ["Al", 0.0218, 0.9949, 0.6009], ["Ga", 0.4717, 0.6122, 0.6972], ["O", 0.5627, 0.1413, 0.4775], ["O", 0.571, 0.5022, 0.1167], ["Ga", 0.9926, 0.9694, 0.3123], ["Al", 0.5724, 0.354, 0.1821], ["Ga", 0.3526, 0.7584, 0.9452], ["Ga", 0.3266, 0.9152, 0.5041], ["Al", 0.405, 0.277, 0.9839], ["Al", 0.3383, 0.6352, 0.4699], ["Ga", 0.5132, 0.0254, 0.0027], ["O", 0.441, 0.6505, 0.8508], ["O", 0.2145, 0.0734, 0.8474], ["O", 0.6337, 0.0097, 0.6686], ["O", 0.4778, 0.0173, 0.8393], ["O", 0.3746, 0.1152, 0.0481], ["O", 0.4661, 0.4187, 0.9184], ["Al", 0.7552, 0.9546, 0.1607], ["O", 0.2627, 0.9047, 0.0816], ["O", 0.777, 0.2161, 0.3693], ["Ga", 0.1282, 0.7297, 0.5819], ["Al", 0.7077, 0.1932, 0.998], ["O", 0.509, 0.8567, 0.0043], ["O", 0.4207, 0.3226, 0.1396], ["O", 0.8905, 0.0341, 0.1868], ["O", 0.8846, 0.6534, 0.8904], ["Al", 0.5003, 0.5584, 0.9817], ["Al", 0.738, 0.3652, 0.4166], ["O", 0.4084, 0.6541, 0.068], ["Al", 0.9595, 0.1469, 0.1006], ["Ga", 0.2016, 0.2411, 0.8341], ["O", 0.1141, 0.8935, 0.2375], ["O", 0.7476, 0.8389, 0.841], ["O", 0.2391, 0.005, 0.4025], ["O", 0.2931, 0.8565, 0.8178], ["Ga", 0.9566, 0.5355, 0.4497], ["O", 0.2179, 0.5673, 0.5433], ["Ga", 0.1897, 0.1639, 0.4309], ["O", 0.489, 0.9026, 0.4698], ["Ga", 0.7273, 0.3474, 0.681], ["Al", 0.8711, 0.141, 0.7644], ["O", 0.6619, 0.9586, 0.2889], ["Ga", 0.6475, 0.1162, 0.3477], ["Ga", 0.9, 0.6906, 0.2168], ["O", 0.357, 0.5376, 0.3391], ["O", 0.0199, 0.4617, 0.8464], ["Ga", 0.9975, 0.5531, 0.7163], ["O", 0.7748, 0.6266, 0.4289], ["Al", 0.2728, 0.9269, 0.2537], ["Al", 0.2461, 0.4284, 0.6049], ["O", 0.7713, 0.6011, 0.1875], ["Al", 0.7275, 0.6133, 0.5804], ["O", 0.3889, 0.4627, 0.6697], ["Al", 0.3824, 0.6623, 0.2229], ["O", 0.6355, 0.6019, 0.7092], ["O", 0.1082, 0.4859, 0.0648], ["O", 0.3039, 0.2201, 0.3155], ["O", 0.8934, 0.0044, 0.6951], ["Ga", 0.7316, 0.4887, 0.0724], ["O", 0.9566, 0.9333, 0.4717], ["O", 0.0003, 0.5877, 0.2995], ["Ga", 0.6477, 0.7865, 0.9641], ["O", 0.1096, 0.1298, 0.0805], ["O", 0.115, 0.8852, 0.6598], ["O", 0.1738, 0.3355, 0.7062], ["O", 0.6347, 0.4281, 0.3185], ["Ga", 0.9345, 0.2547, 0.3255], ["O", 0.022, 0.8858, 0.9006], ["O", 0.103, 0.6747, 0.7338], ["O", 0.673, 0.0483, 0.063], ["Al", 0.3374, 0.9997, 0.7769], ["O", 0.3689, 0.2352, 0.8199], ["O", 0.6977, 0.3229, 0.0895], ["Al", 0.2994, 0.3788, 0.3408], ["O", 0.8914, 0.3959, 0.3946], ["O", 0.5821, 0.2742, 0.7051], ["O", 0.0859, 0.1415, 0.5777], ["O", 0.6572, 0.6176, 0.9456], ["Ga", 0.7553, 0.9047, 0.6923], ["O", 0.2598, 0.772, 0.4996], ["Ga", 0.1326, 0.324, 0.1091], ["Ga", 0.1283, 0.5451, 0.213], ["O", 0.7687, 0.4164, 0.8242], ["O", 0.1851, 0.7217, 0.9511], ["O", 0.4183, 0.9996, 0.2422], ["O", 0.2453, 0.3322, 0.4826]]}, "structure_after_r2scan": {"lattice_angstrom": [[11.13, -0.067, -0.029], [-0.067, 10.975, -0.069], [-0.029, -0.069, 11.762]], "sites_fractional": [["Al", 0.5304, 0.039, 0.5634], ["O", 0.9877, 0.7168, 0.0864], ["O", 0.8754, 0.2047, 0.9908], ["O", 0.7724, 0.8297, 0.0619], ["Ga", 0.5781, 0.1386, 0.7929], ["Al", 0.1294, 0.8094, 0.8214], ["O", 0.7354, 0.1465, 0.8449], ["Ga", 0.8897, 0.8121, 0.9429], ["Ga", 0.4376, 0.3643, 0.7653], ["Ga", 0.0235, 0.5776, 0.9673], ["Ga", 0.4091, 0.1501, 0.21], ["O", 0.0483, 0.1321, 0.3463], ["O", 0.8504, 0.2511, 0.6496], ["O", 0.1812, 0.3862, 0.2498], ["O", 0.9991, 0.2245, 0.8087], ["Al", 0.7564, 0.5848, 0.813], ["Ga", 0.1431, 0.7805, 0.0911], ["O", 0.2364, 0.2939, 0.9804], ["Al", 0.8589, 0.785, 0.4566], ["Ga", 0.9089, 0.3546, 0.9037], ["O", 0.3805, 0.0283, 0.6365], ["Ga", 0.6563, 0.6009, 0.3006], ["O", 0.9855, 0.6912, 0.5033], ["O", 0.8855, 0.4722, 0.0157], ["O", 0.7609, 0.793, 0.5806], ["O", 0.566, 0.1981, 0.2397], ["O", 0.8753, 0.8202, 0.3045], ["Ga", 0.2191, 0.0392, 0.008], ["O", 0.2267, 0.6741, 0.1853], ["O", 0.5416, 0.7142, 0.264], ["Ga", 0.5155, 0.8729, 0.3224], ["O", 0.3433, 0.7706, 0.3395], ["O", 0.0454, 0.4487, 0.5992], ["Ga", 0.0242, 0.2824, 0.6508], ["O", 0.8429, 0.5855, 0.6773], ["O", 0.977, 0.2872, 0.1771], ["O", 0.5529, 0.2007, 0.9534], ["O", 0.4667, 0.6467, 0.5401], ["O", 0.7067, 0.4425, 0.5453], ["Al", 0.0074, 0.0002, 0.5961], ["Ga", 0.4637, 0.6197, 0.6925], ["O", 0.5754, 0.1536, 0.4783], ["O", 0.5715, 0.5047, 0.1129], ["Ga", 0.9884, 0.9647, 0.3125], ["Al", 0.5735, 0.3538, 0.1817], ["Ga", 0.3542, 0.7651, 0.9447], ["Ga", 0.3311, 0.9137, 0.53], ["Al", 0.4049, 0.2773, 0.9836], ["Al", 0.3372, 0.6462, 0.4519], ["Ga", 0.5145, 0.0261, 0.9991], ["O", 0.4436, 0.6577, 0.8476], ["O", 0.2092, 0.0683, 0.8527], ["O", 0.6318, 0.0188, 0.6727], ["O", 0.4804, 0.0107, 0.8425], ["O", 0.3734, 0.1047, 0.053], ["O", 0.4582, 0.42, 0.9143], ["Al", 0.7499, 0.9536, 0.1594], ["O", 0.2631, 0.8849, 0.0463], ["O", 0.7864, 0.2272, 0.3665], ["Ga", 0.1121, 0.7542, 0.5866], ["Al", 0.7105, 0.195, 0.998], ["O", 0.5074, 0.8555, 0.0042], ["O", 0.4207, 0.3177, 0.1353], ["O", 0.8892, 0.0313, 0.1876], ["O", 0.8941, 0.6576, 0.8784], ["Al", 0.5011, 0.5592, 0.9784], ["Al", 0.7535, 0.3812, 0.4143], ["O", 0.4055, 0.6528, 0.0622], ["Al", 0.956, 0.1476, 0.1047], ["Ga", 0.1965, 0.2382, 0.8347], ["O", 0.1205, 0.8959, 0.2361], ["O", 0.744, 0.8405, 0.8407], ["O", 0.2339, 0.9922, 0.4277], ["O", 0.2877, 0.8517, 0.8153], ["Ga", 0.0279, 0.5338, 0.4509], ["O", 0.2027, 0.5543, 0.4908], ["Ga", 0.1892, 0.1607, 0.4354], ["O", 0.4911, 0.9122, 0.4755], ["Ga", 0.7223, 0.355, 0.6768], ["Al", 0.8651, 0.1433, 0.7652], ["O", 0.6618, 0.9615, 0.2885], ["Ga", 0.6531, 0.1252, 0.349], ["Ga", 0.9111, 0.6851, 0.2203], ["O", 0.3679, 0.5291, 0.3273], ["O", 0.0298, 0.4604, 0.8434], ["Ga", 0.9943, 0.5552, 0.7216], ["O", 0.7519, 0.6452, 0.4278], ["Al", 0.2645, 0.9069, 0.2979], ["Al", 0.2241, 0.4293, 0.5962], ["O", 0.7757, 0.5993, 0.1925], ["Al", 0.7214, 0.6153, 0.5785], ["O", 0.364, 0.4734, 0.6729], ["Al", 0.3871, 0.6544, 0.2164], ["O", 0.6309, 0.6012, 0.7075], ["O", 0.1108, 0.4784, 0.0644], ["O", 0.3131, 0.2093, 0.3218], ["O", 0.8856, 0.0059, 0.6935], ["Ga", 0.7369, 0.4925, 0.0723], ["O", 0.9492, 0.932, 0.4701], ["O", 0.0207, 0.5916, 0.2998], ["Ga", 0.6455, 0.7868, 0.9588], ["O", 0.1102, 0.1288, 0.0853], ["O", 0.1049, 0.901, 0.665], ["O", 0.1844, 0.3166, 0.7005], ["O", 0.6422, 0.4305, 0.3148], ["Ga", 0.9471, 0.262, 0.3265], ["O", 0.0225, 0.8947, 0.904], ["O", 0.1052, 0.6779, 0.7243], ["O", 0.6726, 0.0497, 0.0641], ["Al", 0.3364, 0.0028, 0.7817], ["O", 0.3702, 0.226, 0.8211], ["O", 0.7018, 0.3228, 0.093], ["Al", 0.3024, 0.3732, 0.3424], ["O", 0.9172, 0.406, 0.4078], ["O", 0.5727, 0.2835, 0.7077], ["O", 0.0745, 0.1439, 0.5688], ["O", 0.6602, 0.6151, 0.9421], ["Ga", 0.7478, 0.9037, 0.696], ["O", 0.2674, 0.7655, 0.5444], ["Ga", 0.1372, 0.3147, 0.1067], ["Ga", 0.1378, 0.5392, 0.2055], ["O", 0.7699, 0.4163, 0.8206], ["O", 0.1582, 0.6989, 0.9412], ["O", 0.4015, 0.9763, 0.2498], ["O", 0.2388, 0.3251, 0.4782]]}, "run_times": ["r²SCAN and HSE06 on the channel in our DFT code, 2 runs (3 to 12 atoms): 8 to 30 s each on 16 vCPUs (AMD EPYC, Intel Xeon).", "melt, quench and vibrations of the glass with PET-MAD, 6 runs (125 atoms): 1,431 to 3,516 s each on 4 vCPUs (AMD EPYC, Intel Xeon).", "r²SCAN relaxation of the glass in our DFT code, 6 runs (125 atoms): 185 to 654 s each on 16 vCPUs (AMD EPYC, Intel Xeon).", "levels of the glass in our DFT code, once with HSE06 and twice with dielectric-dependent PBE0, 6 runs (125 atoms): 289 to 630 s each on 16 vCPUs (AMD EPYC, Intel Xeon).", "melt and quench of the film with PET-MAD, 16 runs (147 atoms): 2,215 to 3,009 s each on 4 vCPUs (AMD EPYC).", "relaxation of the sheet on the film with PET-MAD and D3, 16 runs (183 atoms): 546 to 911 s each on 4 vCPUs (AMD EPYC).", "r²SCAN+rVV10 relaxation of the stack in our DFT code, 16 runs (183 atoms): 69 to 355 s each on 16 vCPUs (AMD EPYC, Intel Xeon)."]}